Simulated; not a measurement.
{"material": "amorphous Hf₀.₉Zr₀.₁O₁.₇₁N₀.₁₉ on Si", "family": "amorphous insulators on silicon, germanium and other cubic channels", "design": {"channel": "Si", "host": "Hf", "guest": "Zr", "share": 0.1, "nitrogen": 0.1}, "what": "one periodic stack of amorphous Hf₀.₉Zr₀.₁O₁.₇₁N₀.₁₉ and Si(001), with two interfaces", "formula": "Hf35Zr4N10O79Si88", "method": "A stack is periodic, with two abrupt interfaces on Si(001), and has no native oxide, interlayer, hydrogen or fixed charge. The insulator has just enough extra anions to take the electrons of the faces' cut bonds. The insulator was melted and quenched between the faces by the learned potential PET-MAD, with every mass set to 25 u, under restraints that keep the channel whole, its back bonds free of anions, the anions apart and the film unpolarised. Then r²SCAN relaxed it for up to about eight steps at one k-point, with the channel's inner planes held, and lined up the two sides by the potentials at their atoms. The insulator's edges are medians over 6 cells of the glass alone, which PET-MAD quenched and r²SCAN relaxed. They are from PBE0 with 1/ε∞ of exact exchange, in one snapshot of PET-MAD's zero-point and 300 K vibrations. The channel's edges are HSE06's at r²SCAN's lattice, with the valence edge raised as spin–orbit coupling raises r²SCAN's. The code is our DFT code, but for the channel's lattice and spin–orbit shift and the glass's ε∞, which are VASP's.", "check_against_measurements": {"summary": "This method failed its check, against internal photoemission from one group on 12 channels and photoemission from seven groups on silicon. Between channels, a change in the insulator's conduction edge over the channel's valence edge was 0.68 eV off (root mean square), where 0.5 was allowed and predicting no change gives 0.70. A change of insulator was 0.69 eV off for electrons, against 0.64, and 0.87 for holes, against 0.92. Without silica, both were about twice as far off as predicting no change. Against internal photoemission, the conduction edges of insulators other than silica lay 0.5 eV too low on silicon, on average, and 0.5 eV too high on germanium. Barriers for holes were 0.7 eV too high on average, and Al₂O₃'s and HfO₂'s on silicon 0.9 to 2.3 eV too high. Nine of the alloy channels weren't compared, SiGe among them. The channel's gap, which the barrier for electrons subtracts, is unchecked, as are the density, the permittivity and the bonds.", "properties": {}}, "caveats": ["The potential feels no long-range field, and it sets where the ions near the interface end up, and so the interface's dipole. Melting eight pairs again in r²SCAN moved their mean barriers by up to 0.7 eV, and the standard errors leave that out.", "A stack has a gap if r²SCAN gives it over 0.3 eV at its one k-point. The others are averaged in, and the mean is unsound if they are the majority.", "By our own rule, a cell is partly crystallised if its cations' strongest Bragg peak is over half a perfect crystal's. Glassy ones have 0.15 to 0.4 of it, and some lie between.", "The hybrid's gaps of these glasses can miss those of real films by about 2 eV either way. Silica's is 9.9 eV against a measured 8.9 (Afanas'ev and Stesmans, 2000)."], "against_photoemission": "This very pair wasn't compared. In the check's HfO₂ on Si, the insulator's conduction edge over the channel's valence edge is 0.65 eV below the median of 3 series of measurements (whose values span 0.1 eV), and the barrier for holes is 1.12 eV above the median of 6 series of measurements (whose values span 0.6 eV). In the check's Hf₀.₉Si₀.₁O₂ on Si, the insulator's conduction edge over the channel's valence edge is 0.25 eV below one group's measured value, and the barrier for holes is 0.63 eV above one group's measured value. Nitrogen moves the valence edge, and this design may miss by another amount.", "this_stack": {"electron_barrier_ev": 1.476, "hole_barrier_ev": 2.552, "r2scan_gap_at_one_k_point_ev": 1.035}, "mean_of_all_stacks": {"electron_barrier_ev": 1.39, "hole_barrier_ev": 2.634, "percent_with_a_gap": 90.0}, "partly_crystallised": false, "strongest_bragg_peak_of_the_cations": 0.236, "mean_atom_of_the_channel_faces": {"bonds_to_insulator_anions": 2.0, "bonds_to_insulator_cations": 0.0, "bonds_along_the_face": 0.0, "share_with_under_four_bonds": 0.0}, "largest_force_left_ev_angstrom": 0.082, "quench_ps": 13.8, "structure_from_learned_potential": {"lattice_angstrom": [[10.88, 0.0, 0.0], [0.0, 10.88, 0.0], [0.0, 0.0, 29.956]], "sites_fractional": [["Si", 0.0246, 0.0236, 0.4612], ["Si", 0.2328, 0.2223, 0.4504], ["Si", 0.9658, 0.4883, 0.4668], ["Si", 0.2826, 0.7777, 0.4561], ["Si", 0.4798, 0.984, 0.4555], ["Si", 0.7716, 0.2649, 0.4649], ["Si", 0.5304, 0.5314, 0.4509], ["Si", 0.7263, 0.7392, 0.4472], ["Si", 0.1172, 0.3807, 0.4161], ["Si", 0.3721, 0.1166, 0.4059], ["Si", 0.1254, 0.8758, 0.4134], ["Si", 0.3775, 0.6308, 0.4088], ["Si", 0.6304, 0.3694, 0.4133], ["Si", 0.8772, 0.1268, 0.4147], ["Si", 0.6139, 0.8779, 0.4057], ["Si", 0.8735, 0.6199, 0.4107], ["Si", 0.9986, 0.2532, 0.3664], ["Si", 0.2456, 0.9938, 0.3626], ["Si", 0.0007, 0.7491, 0.3662], ["Si", 0.2464, 0.4989, 0.3666], ["Si", 0.5005, 0.2501, 0.3651], ["Si", 0.7519, 0.0034, 0.3656], ["Si", 0.4978, 0.7502, 0.3608], ["Si", 0.7496, 0.4957, 0.3644], ["Si", 0.125, 0.125, 0.3178], ["Si", 0.375, 0.375, 0.3178], ["Si", 0.125, 0.625, 0.3178], ["Si", 0.375, 0.875, 0.3178], ["Si", 0.625, 0.125, 0.3178], ["Si", 0.875, 0.375, 0.3178], ["Si", 0.625, 0.625, 0.3178], ["Si", 0.875, 0.875, 0.3178], ["Si", 0.0, 0.0, 0.2724], ["Si", 0.25, 0.25, 0.2724], ["Si", 0.0, 0.5, 0.2724], ["Si", 0.25, 0.75, 0.2724], ["Si", 0.5, 0.0, 0.2724], ["Si", 0.75, 0.25, 0.2724], ["Si", 0.5, 0.5, 0.2724], ["Si", 0.75, 0.75, 0.2724], ["Si", 0.125, 0.375, 0.227], ["Si", 0.375, 0.125, 0.227], ["Si", 0.125, 0.875, 0.227], ["Si", 0.375, 0.625, 0.227], ["Si", 0.625, 0.375, 0.227], ["Si", 0.875, 0.125, 0.227], ["Si", 0.625, 0.875, 0.227], ["Si", 0.875, 0.625, 0.227], ["Si", 0.0, 0.25, 0.1816], ["Si", 0.25, 0.0, 0.1816], ["Si", 0.0, 0.75, 0.1816], ["Si", 0.25, 0.5, 0.1816], ["Si", 0.5, 0.25, 0.1816], ["Si", 0.75, 0.0, 0.1816], ["Si", 0.5, 0.75, 0.1816], ["Si", 0.75, 0.5, 0.1816], ["Si", 0.125, 0.125, 0.1362], ["Si", 0.375, 0.375, 0.1362], ["Si", 0.125, 0.625, 0.1362], ["Si", 0.375, 0.875, 0.1362], ["Si", 0.625, 0.125, 0.1362], ["Si", 0.875, 0.375, 0.1362], ["Si", 0.625, 0.625, 0.1362], ["Si", 0.875, 0.875, 0.1362], ["Si", 0.0009, 0.0, 0.0904], ["Si", 0.2512, 0.251, 0.0883], ["Si", 0.9991, 0.5019, 0.0896], ["Si", 0.2467, 0.7511, 0.0894], ["Si", 0.5, 0.0005, 0.0901], ["Si", 0.7509, 0.2492, 0.0939], ["Si", 0.4958, 0.4998, 0.0912], ["Si", 0.7492, 0.7522, 0.0908], ["Si", 0.1175, 0.3689, 0.0429], ["Si", 0.3837, 0.1312, 0.0424], ["Si", 0.1241, 0.8826, 0.0424], ["Si", 0.3672, 0.6155, 0.0447], ["Si", 0.6301, 0.3768, 0.0503], ["Si", 0.8718, 0.1255, 0.0484], ["Si", 0.6214, 0.8687, 0.0449], ["Si", 0.8772, 0.6375, 0.0443], ["Si", 0.9607, 0.2689, 0.9996], ["Si", 0.275, 0.9867, 0.9994], ["Si", 0.0147, 0.7438, 0.9951], ["Si", 0.2189, 0.5142, 0.9985], ["Si", 0.5454, 0.2332, 0.0015], ["Si", 0.7409, 0.0085, 0.0044], ["Si", 0.4773, 0.7547, 0.0013], ["Si", 0.7647, 0.4898, 0.0063], ["Zr", 0.3699, 0.848, 0.551], ["O", 0.8525, 0.6945, 0.6382], ["Hf", 0.3184, 0.0861, 0.6115], ["O", 0.8277, 0.464, 0.7815], ["N", 0.7958, 0.7872, 0.865], ["O", 0.4831, 0.4623, 0.5861], ["O", 0.704, 0.2187, 0.7522], ["O", 0.2474, 0.8677, 0.7641], ["N", 0.8148, 0.4625, 0.6924], ["Hf", 0.0611, 0.7983, 0.7526], ["O", 0.0318, 0.0037, 0.8821], ["O", 0.8258, 0.8687, 0.6999], ["O", 0.3109, 0.5342, 0.7337], ["Hf", 0.6366, 0.8938, 0.8496], ["O", 0.3031, 0.9524, 0.8592], ["O", 0.72, 0.4939, 0.5967], ["Hf", 0.9404, 0.3023, 0.8897], ["Zr", 0.6692, 0.8845, 0.7382], ["Hf", 0.0445, 0.1566, 0.6761], ["O", 0.9134, 0.2014, 0.8289], ["O", 0.3703, 0.6845, 0.6756], ["Hf", 0.3638, 0.3831, 0.5371], ["N", 0.4069, 0.1597, 0.667], ["O", 0.3818, 0.2445, 0.5814], ["O", 0.1909, 0.5144, 0.8578], ["O", 0.2419, 0.7116, 0.5039], ["O", 0.4606, 0.4568, 0.8871], ["O", 0.9919, 0.5566, 0.5153], ["O", 0.4715, 0.8038, 0.8575], ["Hf", 0.1148, 0.6001, 0.9114], ["O", 0.1651, 0.1008, 0.7248], ["O", 0.2386, 0.739, 0.8925], ["O", 0.1311, 0.1273, 0.4724], ["O", 0.5411, 0.9647, 0.9158], ["Hf", 0.2152, 0.5902, 0.6774], ["O", 0.326, 0.2707, 0.4884], ["O", 0.5067, 0.7302, 0.5636], ["Hf", 0.6349, 0.4346, 0.9085], ["O", 0.3827, 0.6398, 0.801], ["O", 0.1174, 0.6303, 0.9867], ["Hf", 0.5964, 0.1388, 0.9092], ["O", 0.1295, 0.2652, 0.8858], ["O", 0.6528, 0.017, 0.6855], ["O", 0.0814, 0.5639, 0.622], ["Hf", 0.4427, 0.3414, 0.6369], ["Zr", 0.6015, 0.5867, 0.5515], ["O", 0.8672, 0.3856, 0.9946], ["O", 0.2814, 0.4281, 0.6484], ["O", 0.4873, 0.7231, 0.9491], ["N", 0.3814, 0.8813, 0.4809], ["O", 0.5532, 0.0488, 0.4961], ["Hf", 0.813, 0.9917, 0.6482], ["Hf", 0.8158, 0.6567, 0.6984], ["Hf", 0.3202, 0.9936, 0.7204], ["Hf", 0.5588, 0.1647, 0.7048], ["O", 0.5661, 0.5324, 0.7587], ["Hf", 0.4054, 0.1994, 0.8157], ["O", 0.5566, 0.1039, 0.843], ["O", 0.9997, 0.9823, 0.6457], ["O", 0.967, 0.2198, 0.9488], ["Hf", 0.6851, 0.4025, 0.7399], ["O", 0.2216, 0.9549, 0.5755], ["N", 0.7289, 0.2812, 0.8872], ["Hf", 0.8696, 0.8516, 0.5406], ["O", 0.6471, 0.7612, 0.7948], ["O", 0.8536, 0.1709, 0.6545], ["O", 0.0125, 0.9583, 0.7775], ["Hf", 0.1475, 0.628, 0.5517], ["O", 0.7272, 0.2082, 0.5126], ["N", 0.2588, 0.0118, 0.9449], ["O", 0.267, 0.9511, 0.6592], ["O", 0.4769, 0.8673, 0.7344], ["Hf", 0.7251, 0.1777, 0.8182], ["Hf", 0.2927, 0.7889, 0.8276], ["Hf", 0.2836, 0.3781, 0.8895], ["O", 0.6424, 0.7047, 0.7076], ["O", 0.9738, 0.9752, 0.5088], ["Hf", 0.9705, 0.4016, 0.7349], ["O", 0.761, 0.9713, 0.5812], ["Zr", 0.782, 0.6542, 0.8172], ["O", 0.8657, 0.3791, 0.4781], ["O", 0.6334, 0.6338, 0.4732], ["O", 0.7903, 0.8298, 0.4826], ["Hf", 0.8908, 0.5843, 0.5887], ["O", 0.0572, 0.3434, 0.6774], ["N", 0.2335, 0.4758, 0.9443], ["O", 0.466, 0.9989, 0.5787], ["O", 0.442, 0.1138, 0.7559], ["O", 0.3392, 0.3803, 0.8148], ["N", 0.592, 0.3415, 0.6816], ["O", 0.8215, 0.9441, 0.9659], ["O", 0.7503, 0.0334, 0.8822], ["Hf", 0.198, 0.5122, 0.7872], ["O", 0.6605, 0.5404, 0.8521], ["Hf", 0.3852, 0.8637, 0.9182], ["O", 0.5357, 0.2912, 0.9504], ["Hf", 0.4951, 0.494, 0.8203], ["O", 0.7051, 0.9931, 0.7928], ["O", 0.9906, 0.7642, 0.9408], ["Hf", 0.6304, 0.0967, 0.5536], ["O", 0.5686, 0.3215, 0.8079], ["O", 0.4854, 0.493, 0.5019], ["O", 0.1534, 0.1898, 0.6209], ["O", 0.6415, 0.2237, 0.6022], ["O", 0.0786, 0.5564, 0.7302], ["Hf", 0.8905, 0.91, 0.9049], ["Hf", 0.0558, 0.1353, 0.7855], ["O", 0.9552, 0.2092, 0.7358], ["Hf", 0.7631, 0.3421, 0.6335], ["O", 0.2249, 0.1395, 0.8148], ["Hf", 0.1256, 0.848, 0.6213], ["O", 0.1125, 0.7638, 0.6861], ["O", 0.9277, 0.3885, 0.5999], ["O", 0.2565, 0.7281, 0.5943], ["O", 0.9679, 0.4812, 0.8977], ["O", 0.6965, 0.5263, 0.9602], ["O", 0.0929, 0.3621, 0.7845], ["O", 0.1322, 0.6941, 0.8033], ["N", 0.2025, 0.4465, 0.5543], ["O", 0.7699, 0.6838, 0.5513], ["Hf", 0.4587, 0.6751, 0.7312], ["O", 0.8891, 0.7097, 0.7612], ["Hf", 0.1159, 0.3775, 0.6105], ["Hf", 0.1964, 0.0831, 0.887], ["O", 0.3743, 0.2069, 0.8843], ["O", 0.6438, 0.1179, 0.9829], ["O", 0.3747, 0.8687, 0.9946], ["N", 0.0093, 0.76, 0.5725]]}, "structure_after_r2scan": {"lattice_angstrom": [[10.88, 0.0, 0.0], [0.0, 10.88, 0.0], [0.0, 0.0, 29.956]], "sites_fractional": [["Si", 0.028, 0.0259, 0.459], ["Si", 0.2351, 0.225, 0.4481], ["Si", 0.9687, 0.4889, 0.4634], ["Si", 0.2847, 0.7794, 0.4539], ["Si", 0.4835, 0.9843, 0.4535], ["Si", 0.7729, 0.2675, 0.4624], ["Si", 0.5337, 0.533, 0.4492], ["Si", 0.732, 0.7388, 0.4445], ["Si", 0.1191, 0.382, 0.4147], ["Si", 0.375, 0.118, 0.4051], ["Si", 0.1263, 0.8762, 0.4125], ["Si", 0.3789, 0.6311, 0.4079], ["Si", 0.6308, 0.37, 0.4121], ["Si", 0.8781, 0.1273, 0.414], ["Si", 0.6168, 0.8782, 0.4047], ["Si", 0.8769, 0.6195, 0.4085], ["Si", 0.9992, 0.2533, 0.3656], ["Si", 0.2472, 0.9947, 0.3621], ["Si", 0.0023, 0.7505, 0.3649], ["Si", 0.2478, 0.4996, 0.3656], ["Si", 0.5015, 0.2509, 0.364], ["Si", 0.7534, 0.0042, 0.3647], ["Si", 0.4991, 0.751, 0.3603], ["Si", 0.7501, 0.4959, 0.3633], ["Si", 0.125, 0.125, 0.3178], ["Si", 0.375, 0.375, 0.3178], ["Si", 0.125, 0.625, 0.3178], ["Si", 0.375, 0.875, 0.3178], ["Si", 0.625, 0.125, 0.3178], ["Si", 0.875, 0.375, 0.3178], ["Si", 0.625, 0.625, 0.3178], ["Si", 0.875, 0.875, 0.3178], ["Si", 0.0, 0.0, 0.2724], ["Si", 0.25, 0.25, 0.2724], ["Si", 0.0, 0.5, 0.2724], ["Si", 0.25, 0.75, 0.2724], ["Si", 0.5, 0.0, 0.2724], ["Si", 0.75, 0.25, 0.2724], ["Si", 0.5, 0.5, 0.2724], ["Si", 0.75, 0.75, 0.2724], ["Si", 0.125, 0.375, 0.227], ["Si", 0.375, 0.125, 0.227], ["Si", 0.125, 0.875, 0.227], ["Si", 0.375, 0.625, 0.227], ["Si", 0.625, 0.375, 0.227], ["Si", 0.875, 0.125, 0.227], ["Si", 0.625, 0.875, 0.227], ["Si", 0.875, 0.625, 0.227], ["Si", 0.0, 0.25, 0.1816], ["Si", 0.25, 0.0, 0.1816], ["Si", 0.0, 0.75, 0.1816], ["Si", 0.25, 0.5, 0.1816], ["Si", 0.5, 0.25, 0.1816], ["Si", 0.75, 0.0, 0.1816], ["Si", 0.5, 0.75, 0.1816], ["Si", 0.75, 0.5, 0.1816], ["Si", 0.125, 0.125, 0.1362], ["Si", 0.375, 0.375, 0.1362], ["Si", 0.125, 0.625, 0.1362], ["Si", 0.375, 0.875, 0.1362], ["Si", 0.625, 0.125, 0.1362], ["Si", 0.875, 0.375, 0.1362], ["Si", 0.625, 0.625, 0.1362], ["Si", 0.875, 0.875, 0.1362], ["Si", 0.001, 0.9998, 0.0901], ["Si", 0.2514, 0.2508, 0.0881], ["Si", 0.9994, 0.5013, 0.0893], ["Si", 0.2472, 0.7505, 0.0889], ["Si", 0.5002, 0.0003, 0.0896], ["Si", 0.7514, 0.2489, 0.0935], ["Si", 0.4963, 0.4993, 0.0909], ["Si", 0.7498, 0.7516, 0.0904], ["Si", 0.1176, 0.3687, 0.042], ["Si", 0.3836, 0.1315, 0.0413], ["Si", 0.1247, 0.8829, 0.0413], ["Si", 0.3684, 0.615, 0.0436], ["Si", 0.6309, 0.3769, 0.0494], ["Si", 0.8723, 0.1256, 0.0475], ["Si", 0.6215, 0.8682, 0.0442], ["Si", 0.8773, 0.6359, 0.0434], ["Si", 0.9607, 0.269, 0.9984], ["Si", 0.2763, 0.9861, 0.9977], ["Si", 0.016, 0.7422, 0.9945], ["Si", 0.2193, 0.5137, 0.9976], ["Si", 0.5466, 0.2335, 0.0005], ["Si", 0.7405, 0.0082, 0.004], ["Si", 0.4777, 0.755, 0.0001], ["Si", 0.7663, 0.488, 0.005], ["Zr", 0.3707, 0.85, 0.5485], ["O", 0.8549, 0.6929, 0.6371], ["Hf", 0.3214, 0.0879, 0.6097], ["O", 0.8297, 0.4682, 0.7784], ["N", 0.7992, 0.7906, 0.8631], ["O", 0.4856, 0.4655, 0.5844], ["O", 0.7072, 0.22, 0.7509], ["O", 0.2506, 0.8677, 0.7612], ["N", 0.8159, 0.4621, 0.6902], ["Hf", 0.0642, 0.7993, 0.7502], ["O", 0.0339, 0.003, 0.8796], ["O", 0.8267, 0.8699, 0.6971], ["O", 0.3126, 0.5342, 0.7319], ["Hf", 0.6385, 0.896, 0.8479], ["O", 0.3041, 0.9542, 0.8568], ["O", 0.7236, 0.4948, 0.5943], ["Hf", 0.9427, 0.303, 0.8887], ["Zr", 0.6725, 0.8846, 0.7362], ["Hf", 0.0471, 0.1583, 0.6739], ["O", 0.9154, 0.2039, 0.827], ["O", 0.3725, 0.684, 0.6736], ["Hf", 0.3672, 0.3847, 0.5353], ["N", 0.412, 0.161, 0.6649], ["O", 0.3832, 0.2463, 0.5792], ["O", 0.1923, 0.5164, 0.8564], ["O", 0.2443, 0.714, 0.5018], ["O", 0.4615, 0.456, 0.8852], ["O", 0.9972, 0.5598, 0.5112], ["O", 0.4723, 0.8054, 0.8546], ["Hf", 0.1162, 0.6027, 0.9105], ["O", 0.1679, 0.1035, 0.7225], ["O", 0.2401, 0.7396, 0.8906], ["O", 0.1343, 0.1297, 0.4701], ["O", 0.5456, 0.9639, 0.9124], ["Hf", 0.218, 0.5879, 0.6759], ["O", 0.3295, 0.2767, 0.4853], ["O", 0.5096, 0.7332, 0.5595], ["Hf", 0.6346, 0.4371, 0.9075], ["O", 0.3837, 0.6417, 0.7988], ["O", 0.1196, 0.6303, 0.9847], ["Hf", 0.6004, 0.1397, 0.9081], ["O", 0.13, 0.2655, 0.8832], ["O", 0.6567, 0.0194, 0.6834], ["O", 0.0864, 0.5646, 0.6186], ["Hf", 0.4485, 0.3422, 0.6347], ["Zr", 0.6049, 0.589, 0.5499], ["O", 0.8673, 0.385, 0.9899], ["O", 0.2843, 0.4278, 0.6461], ["O", 0.4893, 0.7237, 0.9475], ["N", 0.3823, 0.8838, 0.4778], ["O", 0.5612, 0.0462, 0.4937], ["Hf", 0.8147, 0.9942, 0.6457], ["Hf", 0.8174, 0.6559, 0.6972], ["Hf", 0.3228, 0.9974, 0.7188], ["Hf", 0.5623, 0.1652, 0.7039], ["O", 0.5643, 0.5327, 0.7562], ["Hf", 0.4072, 0.2027, 0.8143], ["O", 0.5585, 0.1081, 0.8416], ["O", 0.0016, 0.9837, 0.6436], ["O", 0.9713, 0.2177, 0.9475], ["Hf", 0.6852, 0.4031, 0.7392], ["O", 0.2231, 0.9583, 0.5736], ["N", 0.7287, 0.2829, 0.8851], ["Hf", 0.8723, 0.8537, 0.5384], ["O", 0.6499, 0.7621, 0.7933], ["O", 0.8567, 0.1731, 0.6514], ["O", 0.0162, 0.9608, 0.7741], ["Hf", 0.1502, 0.6291, 0.5493], ["O", 0.7269, 0.2121, 0.5101], ["N", 0.2619, 0.0101, 0.9426], ["O", 0.2702, 0.9532, 0.6575], ["O", 0.4806, 0.8705, 0.7315], ["Hf", 0.7277, 0.1786, 0.8171], ["Hf", 0.2932, 0.7905, 0.826], ["Hf", 0.2833, 0.3796, 0.888], ["O", 0.6437, 0.7059, 0.7056], ["O", 0.9769, 0.977, 0.5067], ["Hf", 0.9729, 0.4019, 0.7326], ["O", 0.7637, 0.9752, 0.5789], ["Zr", 0.7854, 0.6569, 0.8162], ["O", 0.8683, 0.3807, 0.4752], ["O", 0.6383, 0.6342, 0.4703], ["O", 0.7993, 0.8278, 0.4795], ["Hf", 0.8941, 0.5862, 0.5871], ["O", 0.0588, 0.3456, 0.6747], ["N", 0.2338, 0.4755, 0.9428], ["O", 0.4672, 0.0021, 0.5755], ["O", 0.4418, 0.1181, 0.7544], ["O", 0.3412, 0.3833, 0.8124], ["N", 0.5964, 0.3411, 0.6799], ["O", 0.8188, 0.9473, 0.964], ["O", 0.754, 0.0347, 0.8798], ["Hf", 0.2001, 0.5131, 0.7857], ["O", 0.6624, 0.5419, 0.8508], ["Hf", 0.3885, 0.8639, 0.9164], ["O", 0.5365, 0.2907, 0.9489], ["Hf", 0.4974, 0.4972, 0.8189], ["O", 0.7037, 0.9947, 0.7909], ["O", 0.9913, 0.7645, 0.94], ["Hf", 0.632, 0.0989, 0.5518], ["O", 0.5707, 0.3253, 0.8049], ["O", 0.4907, 0.4934, 0.5002], ["O", 0.1558, 0.1907, 0.6188], ["O", 0.6404, 0.2291, 0.5995], ["O", 0.0806, 0.5561, 0.7281], ["Hf", 0.8916, 0.9125, 0.904], ["Hf", 0.0588, 0.1377, 0.7835], ["O", 0.9581, 0.2103, 0.7334], ["Hf", 0.767, 0.3445, 0.6317], ["O", 0.2277, 0.1412, 0.812], ["Hf", 0.1288, 0.8506, 0.6194], ["O", 0.1149, 0.7633, 0.6839], ["O", 0.9312, 0.3904, 0.5973], ["O", 0.2589, 0.7318, 0.5912], ["O", 0.9704, 0.4815, 0.8952], ["O", 0.6964, 0.5278, 0.9592], ["O", 0.0961, 0.362, 0.782], ["O", 0.1336, 0.6953, 0.8009], ["N", 0.2045, 0.4472, 0.5511], ["O", 0.7734, 0.6853, 0.5492], ["Hf", 0.4601, 0.678, 0.7295], ["O", 0.891, 0.7131, 0.7593], ["Hf", 0.1195, 0.3779, 0.6077], ["Hf", 0.1984, 0.0832, 0.8853], ["O", 0.3723, 0.2078, 0.8823], ["O", 0.6432, 0.1171, 0.982], ["O", 0.3752, 0.8683, 0.9923], ["N", 0.0114, 0.7617, 0.5705]]}, "definitions": "The barrier for holes is the channel's valence edge less the insulator's, and that for electrons is the insulator's conduction edge less the channel's. By our own rule, the glass's valence edge passes over one filled level for every 20 anions, which in oxides usually puts it 0.2 to 0.7 eV under the highest, and with nitrogen can put it further. Its conduction edge passes over up to as many empty levels that are spread over fewer than ten atoms.", "run_times": ["r²SCAN and HSE06 on the channel's crystal in our DFT code (8 atoms): 26 s on 16 vCPUs (Intel Xeon).", "melt, quench and vibrations of the glass with PET-MAD, 6 runs (99 atoms): 2,649 to 2,935 s each on 4 vCPUs (AMD EPYC).", "r²SCAN relaxation of the glass in our DFT code, 6 runs (99 atoms): 264 to 1,214 s each on 16 vCPUs (AMD EPYC, Intel Xeon).", "levels of the glass in our DFT code, once with HSE06 and twice with dielectric-dependent PBE0, 6 runs (99 atoms): 706 to 851 s each on 16 vCPUs (AMD EPYC, Intel Xeon).", "melt and quench of the insulator on the channel with PET-MAD, 10 runs (216 atoms): 578 to 5,066 s each on 16 vCPUs (AMD EPYC, Intel Xeon).", "r²SCAN relaxation of the stack in our DFT code, 10 runs (216 atoms): 151 to 537 s each on 16 vCPUs (AMD EPYC, Intel Xeon)."]}